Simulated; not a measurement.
{"formula": "Co2Ge3S3", "space_group": "R-3", "property": "spin–orbit splittings at the band edges", "method": {"name": "r²SCAN with spin–orbit coupling", "program": "dft", "known_error": "In our tests on 11 semiconductors with no atom heavier than tellurium, r²SCAN's split-off energies were typically 5% under the measured ones (in Carrier and Wei, arXiv:cond-mat/0403409), while its gaps are usually too narrow, and its spin splittings have had only one test against measurement (Sakano et al., arXiv:1205.3005)."}, "notes": ["The bands, and so the gap, were made self-consistent with spin–orbit coupling, with no atom moved.", "The crystal has an inversion, which with time reversal keeps every level twofold, so no band's spins are split.", "Coordinates of k are in the reciprocal axes of the conventional cell."], "structure": {"cell": {"a": 11.304, "c": 13.877}, "sites": [["Co", "6c", 0, 0, 0.2447], ["Co", "18f", 0.0004, 0.4981, 0.7563], ["Ge", "18f", 0.0109, 0.8376, 0.3396], ["Ge", "18f", 0.0602, 0.4557, 0.6057], ["S", "18f", 0.0189, 0.8381, 0.8345], ["S", "18f", 0.0538, 0.4529, 0.1002]], "relaxed_in": "r²SCAN", "starting_structure": "a calculated one from the Materials Project"}, "values": {"r²SCAN_gap_without_the_coupling_eV": 0.75, "r²SCAN_gap_with_the_coupling_eV": 0.75, "valence_top_at": "Γ", "conduction_bottom_at": "near k = (0.2, 0.16, 0.54)", "valence_spin_splitting_meV": 0, "valence_spin_splitting_coefficient_α_eV_Å": 0, "conduction_spin_splitting_meV": 0, "conduction_spin_splitting_coefficient_α_eV_Å": 0}, "ground_state": {"method": "r²SCAN", "program": "dft", "energy_above_hull_meV_per_atom": 0, "magnetic_order": "none"}, "notes_on_the_results": {"notes": ["Without the coupling, neither edge is a threefold level that lies clear of the other bands, so no split-off energy is given.", "The remaining notes are on the crystal's structure and ground state.", "At its size, the gap in r²SCAN is typically 20 to 40% too narrow, by our tests, and can be under half the real one."]}, "run_times": {"this_property": ["r²SCAN+SOC single point with band energies (32 atoms, 32 k-points, with a search for the band edges over many further k-points): 38 s on 16 vCPUs (Intel Xeon)."]}}